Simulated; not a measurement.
{"formula": "Ba2TeO5", "space_group": "C2/c", "property": "band gap", "method": {"name": "HSE06, without phonons or spin–orbit coupling, but for the values that name the coupling", "program": "dft"}, "notes": ["The change that spin–orbit coupling makes to the gap is from HSE06 made self-consistent with it."], "values": {"band_gap_eV": 4.34, "gap_type": "direct", "valence_top_at": "Γ", "conduction_bottom_at": "Γ", "least_direct_gap_eV": 4.34, "band_gap_with_spin_orbit_eV": 4.34, "least_direct_gap_with_spin_orbit_eV": 4.34}, "structure": {"cell": {"a": 13.034, "b": 6.119, "c": 7.661, "beta": 123.26}, "sites": [["Ba", "8f", 0.1624, 0.4948, 0.4803], ["Te", "4a", 0, 0, 0], ["O", "4e", 0, 0.8744, 0.25], ["O", "8f", 0.0543, 0.2797, 0.1232], ["O", "8f", 0.1664, 0.0958, 0.6262]], "relaxed_in": "r²SCAN", "starting_structure": "a calculated one from the Open Quantum Materials Database"}, "ground_state": {"method": "r²SCAN", "program": "dft", "energy_above_hull_meV_per_atom": 38, "band_gap_eV": 3.28, "band_gap_with_spin_orbit_eV": 3.29, "magnetic_order": "none"}, "notes_on_the_results": {"on_the_method": {"known_error": "In our tests on crystals other than halides to which it gave 4 to 6 eV, HSE06 missed 14 measured band gaps by 0.4 eV on average, nearly always too narrow, and 28 edges of absorption by as much, either way."}}, "run_times": {"this_property": ["HSE06 single point with band energies (16 atoms, 3×3×3 k-mesh, bands at 6 k-points): 26 s on 16 vCPUs (AMD EPYC).", "HSE06 single point (16 atoms, 16 k-points): 13 s on 16 vCPUs (AMD EPYC).", "HSE06+SOC single point (16 atoms, 16 k-points): 63 s on 16 vCPUs (AMD EPYC).", "Together these used 27 vCPU-minutes."]}}